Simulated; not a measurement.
{"series": "The residual resistivity of CuAl2 (θ phase) with Hf on sites of Al", "what_changes": "their number", "about": "These values are gathered from the members' own records, and the series may have further members that aren't given here. A pair of members is compared in the methods that have both. The methods disagree on it if two put it in opposite orders, each by more than any stated margin, and it's otherwise too close to tell if one is within that margin. Signs are counted likewise. A percentage is null where the mean size is within the margin. Agreement between methods doesn't show that they're right.", "quantities": [{"quantity": "the residual resistivity, in µΩ·cm", "methods_and_checks": ["The Kubo–Greenwood formula on plane-wave DFT in VASP, with our own extrapolation from an added scattering rate η to none, in three random supercells of about 200 sites, with their atoms at rest after relaxations by a learned potential and then PBEsol. The cells' scatter leaves a value unsure by several per cent or more, in all the methods alike, so close members' order is unsure. We didn't calculate whether a crystal would hold so much disorder. We compared about 680 of our results with about 3 defects for each 100 sites, in PBEsol, with the dilute limit by another method and program, which they needn't match exactly. In hosts with ample carriers, about 530 defects with no spin gave a median of 0.99 times that limit, with four fifths between 0.78 and 1.22 times, and all between 0.3 and 2.5. Another 70 weak scatterers, whose limit is under 5 µΩ·cm, gave 0.8 to 2.3 times, and 34 that were run with spin 0.2 to 1.9. In semimetals and other hosts with few carriers, 46 gave 0.1 to 3.3 times. That leaves out the cases that we call unresolved and ten whose guests lay in another place, and no larger amount was compared. The functionals share these errors, so their spread is no bound on them. This method narrowly passed its lab check on crystals. r²SCAN (or PBEsol, for three with moments) was off by a factor of 1.32 on average, where our limit for passing is 1.35, against the measured residual resistivities of 21 crystals with 2 to 26% of vacancies or solutes. It gave 0.6 to 1.3 times the measured value, but 3.5 times for one nitride whose perfect crystal is unstable. It put in the right order all ten pairs that differ only in amount, and whose measured values differ by over 20%. None had interstitials or exchanged atoms, and none was of NiAl, TiN, Ru, Mo, Rh or Ir."], "members": [{"member": "2.9 for each 100 of all its sites, which is 4% of its Al sites", "note": "In the relaxation up to 3 of a cell's atoms on sites moved by over 0.6 Å, so many of its defects may have changed their form, and the name says only how they began.", "r²SCAN": 28.9, "PBEsol": 28.2, "LDA": 28.1}, {"member": "11.9 for each 100 of all its sites, which is 18% of its Al sites", "r²SCAN": 102.0, "PBEsol": 97.5, "LDA": 97.1}], "agreement": {"margin": 2.0, "all methods": {"on_each_member's_sign": {"agree": 2, "disagree": 0}, "on_each_pair's_order": {"agree": 1, "disagree": 0}}, "PBEsol against r²SCAN": {"on_each_member's_sign": {"agree": 2, "disagree": 0}, "on_each_pair's_order": {"agree": 1, "disagree": 0}, "mean_difference": -2.6, "mean_absolute_difference_as_percent_of_the_mean_size": 4.0, "mean_absolute_difference_in_changes_between_members_as_percent_of_their_mean_size": 5.2}, "LDA against r²SCAN": {"on_each_member's_sign": {"agree": 2, "disagree": 0}, "on_each_pair's_order": {"agree": 1, "disagree": 0}, "mean_difference": -2.85, "mean_absolute_difference_as_percent_of_the_mean_size": 4.4, "mean_absolute_difference_in_changes_between_members_as_percent_of_their_mean_size": 5.6}}}]}